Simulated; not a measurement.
{"formula": "KLaS2", "space_group": "R-3m", "property": "large polarons", "method": {"name": "r²SCAN+rVV10, by Fröhlich's model and Feynman's solution of it, from the band masses, the Born charges and the vibrations at Γ, with the response to a field in r²SCAN", "program": "dft", "known_error": "In our tests on six simple semiconductors and halides, the electrons' coupling lay within 20% of the value that follows from measurements in five (listed by Devreese, arXiv:cond-mat/0004497) and was half of it in CuCl (whose measured phonon we took from memory), and holes, edges of d or f bands and compounds of Pb, Bi or Po weren't tested."}, "notes": ["Masses are in electron masses, at the polar phonons' energy from each band edge, and α is the Fröhlich coupling. The model leaves out short-range forces, which can trap a carrier whatever its α.", "Here k is in the reciprocal vectors of the cell that is given.", "The remaining notes are on the crystal's structure and ground state.", "The gap in r²SCAN+rVV10 is typically 20 to 30% too narrow, by our tests."], "structure": {"cell": {"a": 4.273, "c": 21.747}, "sites": [["K", "3a", 0, 0, 0], ["La", "3b", 0, 0, 0.5], ["S", "6c", 0, 0, 0.2374]], "relaxed_in": "r²SCAN+rVV10", "starting_structure": "a measured one from the Crystallography Open Database"}, "values": {"electron_frohlich_coupling": 2.34, "electron_polaron_binding_meV": 85, "electron_polaron_mass_m_e": 1.1, "hole_frohlich_coupling": 3.01, "hole_polaron_binding_meV": 110, "hole_polaron_mass_m_e": 2.5, "mean_longitudinal_polar_phonon_meV": 35}, "ground_state": {"method": "r²SCAN+rVV10", "program": "dft", "energy_above_hull_meV_per_atom": 0, "magnetic_order": "none"}, "notes_on_the_results": {"notes": ["ε∞ is 4.39 and ε₀ is 11.6, and 1/ε∞ − 1/ε₀, as a mean over directions, is 0.140. The longitudinal polar modes that screen most lie at about 36 meV.", "Electrons, at the zone-boundary point k = (0, 0.5, 1): the conductivity mass is 0.67, and α uses ⟨√m⟩² = 0.72. Summed over the polar modes, α is 2.34, and with a mean phonon of 35 meV the length √(ħ/2mω) is 12.3 Å. The polaron is bound by 84.8 meV, and its mass is 1.1. By direction and band, the masses run from about 0.50 to 1.8 or more, so one mass stands for them only roughly.", "Holes, at Γ: the conductivity mass is 1.2, and α uses ⟨√m⟩² = 1.2, over 2 bands. Summed over the polar modes, α is 3.01, and with a mean phonon of 35 meV the length √(ħ/2mω) is 9.6 Å. The polaron is bound by 110 meV, and its mass is 2.5. With the band's anisotropy, the coupling is taken to add to the polaron's mass as α = 3.33 would in a round band. The bands' mixing, which is left out, would make the polaron heavier. By direction and band, the masses run from about 0.38 to 3.1 or more, so one mass stands for them only roughly."]}, "run_times": {"this_property": ["r²SCAN+rVV10 finite-difference Γ-point phonons with their ground state (4 atoms, 108 k-points): 10 s on 4 vCPUs (AMD EPYC).", "r²SCAN DFPT permittivity and Born charges with their ground state (4 atoms, 108 k-points, further k-points of its own for the field's response): 13 s on 4 vCPUs (AMD EPYC).", "r²SCAN+rVV10 single point with band energies, 5 runs (4 atoms, 108 k-points): from 5 s (bands at 98 k-points) to 8 s (bands at 15 k-points) on 4 vCPUs (AMD EPYC), summing to 32 s.", "Together these used 3.7 vCPU-minutes."]}}